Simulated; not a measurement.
{"material": "Fm-3m Co₂FeAl(110) on P6₃/mcm Hf₅Ge₃(10-10)", "family": "joints between two conductors", "design": {"substrate": "Hf5Ge3", "film": "Co2FeAl", "fit": 1}, "method": "One abrupt interface between two stoichiometric slabs in vacuum, at 0 K, with the film strained to the substrate. Each crystal was relaxed beforehand in r²SCAN+rVV10 in VASP. The learned potential PET-MAD ranked its faces and endings, and with D3 chose the arrangement, and but for a ferromagnet set the film's thinning and inner displacements and each slab's far face, which DFT holds as they are. r²SCAN+rVV10 in our DFT code (PAW, 480 eV, dipole correction) relaxed up to 6 Å on each side of the interface, and the same atoms of each slab alone, for up to three pairs of endings. The values are those of the pair with the highest work of separation less what its two cuts cost in the potential.", "check_against_measurements": {"summary": "The works were compared with published values for 30 pairs. The 6 pairs of solid elements, whose values rest on estimated surface energies, were 0.27 J/m² off (root mean square), but the 24 of a metal on a carbide, nitride or boride, mostly measured as liquid drops and then raised by 28% (the median by which the solid metals' calculated surface energies exceed their liquids' measured surface tensions), were 1.3 J/m² too high on average, and their differences hardly beat predicting none (1.15 against 1.26 J/m²). The work functions of 41 faces, nearly all of elements, were 0.31 eV off, and 0.11 eV too low on average. Works between other compounds, and the distance, are unchecked. About a fifth of the library was added after this comparison: most of its magnets, ordered alloys and semimetals, every crystal of over 24 atoms, and those with Pr, Nd or a noble gas.", "properties": {"work of separation": {"bar": "missed, with an error in a change of 1.18 J/m², against a bar of 0.45 and 1.44 for predicting no change", "least_change_taken_as_resolved": "1.45 J/m²"}, "contact potential": {"bar": "missed, with an error in a change of 0.41 eV, against a bar of 0.30 and 0.82 for predicting no change", "least_change_taken_as_resolved": "0.45 eV"}}}, "known_limit": "Where a line on other endings gives only their values, their warnings weren't printed. Such an ending may have a field, charge in its bands, next to no gap or rearranged atoms, as about half of those in a test of junctions did.", "warnings": ["Nothing tests whether the two crystals would react, or whether this interface could be grown. Other faces, endings or oxygen contents can give very different values."], "substrate": {"formula": "Hf5Ge3", "space_group": "P6_3/mcm", "lattice_lengths_A": [7.929, 7.929, 5.502], "face": "(10-10)", "cells_in_the_ending": 1, "outer_planes_before_relaxing": "Hf₂, Hf₂ at 0.6 Å, Ge₂ at 0.9 Å, Ge₂ at 2.5 Å", "bare_work_function_eV": 3.75}, "film": {"formula": "Co2FeAl", "space_group": "Fm-3m", "lattice_lengths_A": [5.644, 5.644, 5.644], "face": "(110)", "cells_in_the_ending": 1, "outer_planes_before_relaxing": "Co₂FeAl, Co₂FeAl at 2.0 Å", "bare_work_function_eV": 4.85}, "fit": "2 cells of Co₂FeAl(110) on 1 of Hf₅Ge₃(10-10), with [001] along [0001], in 43.6 Å² and 80 atoms; the film is strained by −0.7% and −2.5% in the plane and +1.8% along its normal", "values": {"work_of_separation_J_per_m2": 4.03, "shortest_distance_across_A": 2.48, "contact_potential_eV": 1.1}, "standard_errors": {"work_of_separation_J_per_m2": 0.13, "contact_potential_eV": 0.35, "shortest_distance_across_A": 0.01}, "definitions": {"work_of_separation_J_per_m2": "The energy to part the interface into two relaxed slabs, with the film still strained.", "shortest_distance_across_A": "The shortest distance between an atom of the substrate and one of the film.", "contact_potential_eV": "The film's work function less the substrate's, on the bare faces that join.", "standard_errors": "Rough allowances for tied endings, a field in a slab or charge in r²SCAN's bands. They aren't statistical, and leave out the method's own error."}, "search": ["the learned potential PET-MAD, with D3's dispersion, relaxed 30 placings of 3 pairs of endings, and has a work of separation of 4.07 J/m² for this one", "Hf₅Ge₃ ends, before relaxing and in one cell of its face, in Hf₂, Hf₂ at 0.6 Å, Ge₂ at 0.9 Å, Ge₂ at 2.5 Å", "Co₂FeAl ends, before relaxing and in one cell of its face, in Co₂FeAl, Co₂FeAl at 2.0 Å", "the potential has no spin, and was given Ni in place of Co and Cr in place of Fe", "in the search, ferromagnetic Co₂FeAl kept its bulk's structure throughout"], "other_endings": ["in the same DFT with Hf₅Ge₃ ending in Ge₂, Hf₂ at 0.4 Å, Hf₂ at 0.9 Å, Hf₂Ge₂ at 2.7 Å, which ranks 0.15 J/m² behind: contact potential +0.40 eV and work of separation 3.78 J/m²", "in the same DFT with Hf₅Ge₃ ending in Hf₂Ge₂, Hf₂ at 1.7 Å, Hf₂ at 2.3 Å, Ge₂ at 2.7 Å, which ranks 0.59 J/m² behind: contact potential +1.07 eV and work of separation 3.43 J/m²", "another pair of endings ties with the first, in this ranking or in the potential's alone, so its values could have come first"], "bonding": "shortest distance across 2.48 Å (Co–Hf, the film's atom first); contacts within 1.17 times their covalent radii and 0.7 Å of both atoms' shortest: Co–Hf 13.8 per nm² at 2.48–2.72 Å, Fe–Hf 9.2 per nm² at 2.76–3.12 Å, Al–Hf 9.2 per nm² at 2.82–3.11 Å", "structure": {"cell_A": [[5.502, 0.0, 0.0], [0.0, 7.929, 0.0], [0.0, 0.0, 38.4]], "symbols": "Hf Hf Ge Ge Hf Hf Hf Hf Ge Ge Ge Ge Hf Hf Hf Hf Hf Hf Ge Ge Hf Hf Hf Hf Ge Ge Ge Ge Hf Hf Hf Hf Co Co Fe Al Co Co Fe Al Co Co Fe Al Co Co Fe Al Co Co Fe Al Co Co Fe Al Co Co Fe Al Co Co Fe Al Co Co Fe Al Co Co Fe Al Co Co Fe Al Co Co Fe Al", "substrate_atoms": 32, "positions_from_the_learned_potential_A": [[4.12, 6.08, 7.19], [1.38, 1.84, 7.19], [4.13, 0.93, 7.09], [1.37, 7.0, 7.09], [4.13, 2.99, 8.79], [1.38, 4.94, 8.79], [5.5, 0.0, 9.4], [2.75, 0.0, 9.4], [1.38, 2.42, 9.8], [4.13, 5.51, 9.8], [4.13, 1.55, 11.31], [1.38, 6.38, 11.31], [5.5, 3.96, 11.7], [2.75, 3.97, 11.7], [1.38, 1.0, 12.26], [4.13, 6.93, 12.26], [4.13, 2.0, 13.99], [1.38, 5.93, 13.99], [4.13, 4.84, 13.99], [1.38, 3.09, 13.99], [4.12, 6.9, 15.74], [1.38, 1.03, 15.74], [0.0, 3.96, 16.3], [2.75, 3.96, 16.28], [1.37, 6.45, 16.63], [4.13, 1.47, 16.63], [4.16, 5.54, 18.3], [1.36, 2.38, 18.29], [0.01, 7.93, 18.75], [2.76, 0.0, 18.71], [1.45, 5.02, 18.93], [4.06, 2.9, 18.93], [1.4, 5.96, 31.31], [4.16, 5.96, 31.31], [0.03, 0.02, 31.31], [2.78, 0.02, 31.31], [4.16, 0.02, 29.28], [1.4, 0.02, 29.28], [2.78, 5.96, 29.28], [0.03, 5.96, 29.28], [1.4, 5.96, 27.25], [4.16, 5.96, 27.25], [0.03, 0.02, 27.25], [2.78, 0.02, 27.25], [4.16, 0.02, 25.22], [1.4, 0.02, 25.22], [2.78, 5.96, 25.22], [0.03, 5.96, 25.22], [1.4, 5.96, 23.19], [4.16, 5.96, 23.19], [0.03, 0.02, 23.19], [2.78, 0.02, 23.19], [4.16, 0.02, 21.16], [1.4, 0.02, 21.16], [2.78, 5.96, 21.16], [0.03, 5.96, 21.16], [1.4, 2.0, 31.31], [4.16, 2.0, 31.31], [0.03, 3.98, 31.31], [2.78, 3.98, 31.31], [4.16, 3.98, 29.28], [1.4, 3.98, 29.28], [2.78, 2.0, 29.28], [0.03, 2.0, 29.28], [1.4, 2.0, 27.25], [4.16, 2.0, 27.25], [0.03, 3.98, 27.25], [2.78, 3.98, 27.25], [4.16, 3.98, 25.22], [1.4, 3.98, 25.22], [2.78, 2.0, 25.22], [0.03, 2.0, 25.22], [1.4, 2.0, 23.19], [4.16, 2.0, 23.19], [0.03, 3.98, 23.19], [2.78, 3.98, 23.19], [4.16, 3.98, 21.16], [1.4, 3.98, 21.16], [2.78, 2.0, 21.16], [0.03, 2.0, 21.16]], "relaxed_positions_A": [[4.12, 6.08, 7.19], [1.38, 1.84, 7.19], [4.13, 0.93, 7.09], [1.37, 7.0, 7.09], [4.13, 2.99, 8.79], [1.38, 4.94, 8.79], [5.5, 0.0, 9.4], [2.75, 0.0, 9.4], [1.38, 2.42, 9.8], [4.13, 5.51, 9.8], [4.13, 1.55, 11.31], [1.38, 6.38, 11.31], [5.5, 3.96, 11.7], [2.75, 3.97, 11.7], [1.38, 1.0, 12.26], [4.13, 6.93, 12.26], [4.13, 2.0, 13.99], [1.38, 5.93, 13.99], [4.13, 4.84, 13.99], [1.38, 3.09, 13.99], [4.13, 6.91, 15.73], [1.38, 1.02, 15.72], [0.0, 3.96, 16.29], [2.75, 3.96, 16.3], [1.38, 6.44, 16.65], [4.13, 1.49, 16.65], [4.14, 5.53, 18.28], [1.36, 2.39, 18.26], [0.0, 7.93, 18.79], [2.75, 0.0, 18.77], [1.41, 5.01, 18.98], [4.09, 2.91, 18.97], [1.39, 5.96, 31.3], [4.14, 5.96, 31.3], [0.02, 0.02, 31.3], [2.77, 0.02, 31.3], [4.14, 0.02, 29.27], [1.39, 0.02, 29.27], [2.77, 5.96, 29.27], [0.02, 5.96, 29.27], [1.39, 5.96, 27.24], [4.14, 5.96, 27.24], [0.02, 0.02, 27.24], [2.77, 0.02, 27.24], [4.14, 0.02, 25.21], [1.39, 0.02, 25.21], [2.77, 5.96, 25.22], [0.02, 5.96, 25.22], [1.39, 5.96, 23.2], [4.14, 5.98, 23.2], [0.02, 0.02, 23.19], [2.77, 0.02, 23.18], [4.13, 0.07, 21.12], [1.4, -0.04, 21.12], [2.8, 5.99, 21.18], [-0.04, 5.98, 21.19], [1.39, 2.0, 31.3], [4.14, 2.0, 31.3], [0.02, 3.98, 31.3], [2.77, 3.98, 31.3], [4.14, 3.98, 29.27], [1.39, 3.98, 29.27], [2.77, 2.0, 29.27], [0.02, 2.0, 29.27], [1.39, 2.0, 27.24], [4.14, 2.0, 27.24], [0.02, 3.98, 27.24], [2.77, 3.98, 27.24], [4.14, 3.98, 25.22], [1.39, 3.98, 25.22], [2.77, 2.0, 25.22], [0.01, 2.0, 25.22], [1.39, 1.98, 23.21], [4.14, 2.0, 23.2], [0.02, 3.98, 23.22], [2.77, 3.98, 23.23], [4.13, 3.97, 21.22], [1.41, 4.0, 21.23], [2.73, 1.97, 21.18], [0.07, 1.98, 21.19]], "largest_force_eV_per_A": 0.044}, "run_times": ["structure search with the learned potential PET-MAD and D3 (80 atoms): 176 s on 16 vCPUs (AMD EPYC).", "r²SCAN+rVV10 relaxation of a slab in our DFT code, 7 runs (32 to 80 atoms): 30 to 2,207 s each on 16 vCPUs (AMD EPYC, Intel Xeon).", "r²SCAN+rVV10 single point of a slab in our DFT code, 7 runs (32 to 80 atoms): 33 to 761 s each on 16 vCPUs (AMD EPYC)."]}